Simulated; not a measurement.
{"formula": "Bi2SbTe3", "space_group": "P-3m1", "property": "core-level shift in X-ray photoemission", "of": {"line": "Bi 4f", "reference": "bismuth, in space group 166"}, "method": {"name": "r²SCAN without spin–orbit coupling, with a core electron lifted to the Fermi level on one atom in a supercell of 108 atoms, and the valence electrons relaxed (ΔSCF). Our own script subtracts the reference crystal's result", "program": "VASP 6.6.1", "known_error": "In our tests on 43 lines of metals it missed the measured shifts by 0.3 eV on average, and Pd's and Pt's in intermetallics were about 0.6 too high."}, "notes": ["The sites of Bi are numbered as the structure lists them, and a value without a site is the mean over its atoms.", "A positive shift is a higher binding energy than the reference's. The initial-state part is from the level's depth in the ground state, and the screening part is positive where the hole is screened less well than in the reference. Satellites, vibrations and surfaces are left out.", "The level's depth is from the crystal's own cell, and the screening part from two runs of the supercell with the same settings, with the hole and without. There the hole's atom is a species of its own, and the others may have softer PAW files.", "The reference was calculated at its measured structure."], "caution": "Some of these results are doubtful; see the notes after them.", "structure": {"cell": {"a": 4.382, "c": 24.654}, "sites": [["Bi", "2c", 0, 0, 0.1299], ["Bi", "2d", "1/3", "2/3", 0.2955], ["Sb", "2d", "1/3", "2/3", 0.5304], ["Te", "2c", 0, 0, 0.3656], ["Te", "2d", "1/3", "2/3", 0.0603], ["Te", "2d", "1/3", "2/3", 0.7871]], "relaxed_in": "r²SCAN+rVV10", "starting_structure": "a calculated one from the Open Quantum Materials Database"}, "values": {"binding_energy_from_the_fermi_level_eV": 158.1, "binding_energy_shift_eV": 1.1, "initial_state_part_eV": 1.08, "screening_part_eV": 0.02, "binding_energy_from_the_fermi_level_by_site_eV": {"Bi1": 158.14, "Bi2": 158.07}, "binding_energy_shift_by_site_eV": {"Bi1": 1.14, "Bi2": 1.07}, "initial_state_part_by_site_eV": {"Bi1": 1.09, "Bi2": 1.07}, "screening_part_by_site_eV": {"Bi1": 0.05, "Bi2": 0.0}, "counted_from": "the Fermi level", "reference_counted_from": "the Fermi level"}, "ground_state": {"method": "r²SCAN+rVV10", "program": "our DFT code", "energy_above_hull_meV_per_atom": 7, "magnetic_order": "none"}, "notes_on_the_results": {"notes": ["In the supercell of the reference, bismuth, the hole raises the Fermi level by 0.3 eV, so these energies may all be too low by up to that much.", "The remaining notes are on the crystal's structure and ground state.", "The ground state's bands, in r²SCAN+rVV10, touch or overlap only slightly, and that functional can close a real gap.", "Spin–orbit coupling takes the ground state's density of states at the Fermi level from 0.02 to 0.08 per eV per atom."]}, "run_times": {"this_property": ["VASP, r²SCAN ground state with its core levels, 2 runs: 60 s (2 atoms, 15×15×15 k-mesh) and 3.7 min (12 atoms, 242 k-points) on 16 vCPUs (AMD EPYC).", "VASP, r²SCAN ΔSCF core-level binding energy from a ground state and a core-hole run, 3 runs: from 3.5 min (32 atoms, 3×3×3 k-mesh) to 49 min (108 atoms, 9 k-points) on 16 vCPUs (AMD EPYC), summing to 75 min.", "Together these used 21 vCPU-hours.", "Its runs, timed or not, include those on its reference."]}}